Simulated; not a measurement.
{"material": "amorphous Hf₀.₉Ca₀.₁O₁.₉ on 4H-SiC", "family": "amorphous insulators on GaN and silicon carbide", "design": {"channel": "4H-SiC", "host": "Hf", "guest": "Ca", "share": 0.1, "nitrogen": 0}, "what": "one periodic stack of amorphous Hf₀.₉Ca₀.₁O₁.₉ and 4H-SiC(0001), with two interfaces", "formula": "Ca3Hf29C120H24O73Si120", "method": "Quenched from the melt with the learned potential PET-MAD, and partly relaxed in r²SCAN with the channel's inner planes held. The barriers use this stack's line-up, HSE06 edges for the channel, and dielectric-dependent PBE0 edges for the vibrating glass. The channel is two mirrored halves, whose backs are capped with hydrogen and face each other across a gap.", "check_against_measurements": {"summary": "Barriers for holes were compared with 18 photoemission values from three groups, mostly of simple oxides on GaN. A change of insulator within one group's values was 0.63 eV off, against 1.03 eV for predicting no change, but among the metal oxides alone it was hardly better than predicting no change. Barriers for electrons failed the same check (1.6 eV off, no better than no change), and oxynitrides, the interface's own dipole and the other properties are unchecked.", "properties": {"barrier for holes": {"bar": "missed, with an error in a change of 0.63 eV, where 0.5 was allowed and predicting no change gives 1.03", "least_change_taken_as_resolved": "0.65 eV"}}, "failed": {"barrier for electrons": "an error in a change of 1.63 eV, against a bar of 0.50 and 1.60 for predicting no change"}}, "known_limit": "Against 12 measured cases on GaN and SiC, ten of this method's conduction edges were within about 0.8 eV, as often high as low. MgO's was about 3 eV too low, and that of an oxide of Al and Ti 1.5 eV too high. So a change in the barrier for electrons between insulators was no better than predicting none.", "caveats": ["By our own rule, a cell is partly crystallised if its cations' strongest Bragg peak is over half a perfect crystal's. Glassy ones have 0.15 to 0.4 of it, and some lie between.", "The hybrid's gaps of these glasses can miss those of real films by about 2 eV either way. Silica's is 9.9 eV against a measured 8.9 (Afanas'ev and Stesmans, 2000), and MgO's barriers on GaN are 2.3 eV for holes and 0.1 for electrons, against a measured 1.2 and 2.8 (Supardan and colleagues, 2019)."], "against_photoemission": "This very pair wasn't compared. In the check's HfO₂ on 4H-SiC, the insulator's conduction edge over the channel's valence edge is 0.23 eV above one group's measured value, and the barrier for holes is 0.57 eV above one group's measured value. This design may miss by another amount.", "quench_ps": 13.8, "partly_crystallised": false, "strongest_bragg_peak_of_the_cations": 0.409, "barriers_ev": {"electrons": 0.391, "holes": 2.711}, "r2scan_gap_at_one_k_point_ev": 2.79, "largest_force_left_ev_angstrom": 0.325, "structure_from_learned_potential": {"lattice_angstrom": [[9.228, 5.328, 0.0], [-9.228, 5.328, 0.0], [0.0, 0.0, 43.742]], "sites_fractional": [["Si", 0.0025, 0.5054, 0.6281], ["Si", 0.169, 0.835, 0.6265], ["Si", 0.9989, 0.001, 0.6272], ["Si", 0.1672, 0.3349, 0.6269], ["Si", 0.3367, 0.6687, 0.6267], ["Si", 0.3315, 0.1657, 0.6241], ["Si", 0.501, 0.5033, 0.6272], ["Si", 0.6672, 0.8341, 0.627], ["Si", 0.5007, 0.0043, 0.6255], ["Si", 0.6666, 0.3348, 0.6259], ["Si", 0.8325, 0.667, 0.6295], ["Si", 0.8332, 0.1683, 0.6271], ["C", 0.17, 0.6694, 0.6124], ["C", 0.3338, 0.0008, 0.611], ["C", 0.1646, 0.1664, 0.6119], ["C", 0.3338, 0.5013, 0.6126], ["C", 0.5022, 0.8368, 0.6124], ["C", 0.4993, 0.3351, 0.6123], ["C", 0.6675, 0.6686, 0.6127], ["C", 0.8333, 0.0011, 0.6129], ["C", 0.6679, 0.1686, 0.612], ["C", 0.8331, 0.5017, 0.6128], ["C", 0.0006, 0.8348, 0.6136], ["C", 0.0, 0.3349, 0.6131], ["Si", 0.1671, 0.6669, 0.5693], ["Si", 0.3331, 0.9996, 0.5684], ["Si", 0.1657, 0.1662, 0.5688], ["Si", 0.3333, 0.5003, 0.5692], ["Si", 0.5004, 0.8338, 0.5691], ["Si", 0.5002, 0.3342, 0.5689], ["Si", 0.667, 0.667, 0.5695], ["Si", 0.8333, 1.0, 0.5693], ["Si", 0.6673, 0.1671, 0.5689], ["Si", 0.8334, 0.5006, 0.5696], ["Si", 0.9997, 0.8333, 0.5697], ["Si", 0.9998, 0.3337, 0.5696], ["C", 0.1667, 0.5, 0.5547], ["C", 0.3333, 0.8333, 0.5547], ["C", 0.1667, 1.0, 0.5547], ["C", 0.3333, 0.3333, 0.5547], ["C", 0.5, 0.6667, 0.5547], ["C", 0.5, 0.1667, 0.5547], ["C", 0.6667, 0.5, 0.5547], ["C", 0.8333, 0.8333, 0.5547], ["C", 0.6667, 1.0, 0.5547], ["C", 0.8333, 0.3333, 0.5547], ["C", 0.0, 0.6667, 0.5547], ["C", 0.0, 0.1667, 0.5547], ["Si", 0.1667, 0.5, 0.5114], ["Si", 0.3333, 0.8333, 0.5114], ["Si", 0.1667, 1.0, 0.5114], ["Si", 0.3333, 0.3333, 0.5114], ["Si", 0.5, 0.6667, 0.5114], ["Si", 0.5, 0.1667, 0.5114], ["Si", 0.6667, 0.5, 0.5114], ["Si", 0.8333, 0.8333, 0.5114], ["Si", 0.6667, 1.0, 0.5114], ["Si", 0.8333, 0.3333, 0.5114], ["Si", 0.0, 0.6667, 0.5114], ["Si", 0.0, 0.1667, 0.5114], ["C", 0.1667, 0.6667, 0.497], ["C", 0.3333, 0.0, 0.497], ["C", 0.1667, 0.1667, 0.497], ["C", 0.3333, 0.5, 0.497], ["C", 0.5, 0.8333, 0.497], ["C", 0.5, 0.3333, 0.497], ["C", 0.6667, 0.6667, 0.497], ["C", 0.8333, 0.0, 0.497], ["C", 0.6667, 0.1667, 0.497], ["C", 0.8333, 0.5, 0.497], ["C", 0.0, 0.8333, 0.497], ["C", 0.0, 0.3333, 0.497], ["Si", 0.1667, 0.6667, 0.4538], ["Si", 0.3333, 0.0, 0.4538], ["Si", 0.1667, 0.1667, 0.4538], ["Si", 0.3333, 0.5, 0.4538], ["Si", 0.5, 0.8333, 0.4538], ["Si", 0.5, 0.3333, 0.4538], ["Si", 0.6667, 0.6667, 0.4538], ["Si", 0.8333, 0.0, 0.4538], ["Si", 0.6667, 0.1667, 0.4538], ["Si", 0.8333, 0.5, 0.4538], ["Si", 0.0, 0.8333, 0.4538], ["Si", 0.0, 0.3333, 0.4538], ["C", 1.0, 0.5, 0.4395], ["C", 0.1667, 0.8333, 0.4395], ["C", 0.0, 0.0, 0.4395], ["C", 0.1667, 0.3333, 0.4395], ["C", 0.3333, 0.6667, 0.4395], ["C", 0.3333, 0.1667, 0.4395], ["C", 0.5, 0.5, 0.4395], ["C", 0.6667, 0.8333, 0.4395], ["C", 0.5, 1.0, 0.4395], ["C", 0.6667, 0.3333, 0.4395], ["C", 0.8333, 0.6667, 0.4395], ["C", 0.8333, 0.1667, 0.4395], ["Si", 1.0, 0.5, 0.3963], ["Si", 0.1667, 0.8333, 0.3963], ["Si", 0.0, 0.0, 0.3963], ["Si", 0.1667, 0.3333, 0.3963], ["Si", 0.3333, 0.6667, 0.3963], ["Si", 0.3333, 0.1667, 0.3963], ["Si", 0.5, 0.5, 0.3963], ["Si", 0.6667, 0.8333, 0.3963], ["Si", 0.5, 1.0, 0.3963], ["Si", 0.6667, 0.3333, 0.3963], ["Si", 0.8333, 0.6667, 0.3963], ["Si", 0.8333, 0.1667, 0.3963], ["C", 0.1667, 0.6667, 0.3818], ["C", 0.3333, 0.0, 0.3818], ["C", 0.1667, 0.1667, 0.3818], ["C", 0.3333, 0.5, 0.3818], ["C", 0.5, 0.8333, 0.3818], ["C", 0.5, 0.3333, 0.3818], ["C", 0.6667, 0.6667, 0.3818], ["C", 0.8333, 0.0, 0.3818], ["C", 0.6667, 0.1667, 0.3818], ["C", 0.8333, 0.5, 0.3818], ["C", 0.0, 0.8333, 0.3818], ["C", 0.0, 0.3333, 0.3818], ["H", 0.1667, 0.6667, 0.3574], ["H", 0.3333, 0.0, 0.3574], ["H", 0.1667, 0.1667, 0.3574], ["H", 0.3333, 0.5, 0.3574], ["H", 0.5, 0.8333, 0.3574], ["H", 0.5, 0.3333, 0.3574], ["H", 0.6667, 0.6667, 0.3574], ["H", 0.8333, 0.0, 0.3574], ["H", 0.6667, 0.1667, 0.3574], ["H", 0.8333, 0.5, 0.3574], ["H", 0.0, 0.8333, 0.3574], ["H", 0.0, 0.3333, 0.3574], ["Si", 0.0085, 0.5083, 0.9972], ["Si", 0.1668, 0.8354, 0.0002], ["Si", 0.9982, 0.9981, 0.9996], ["Si", 0.1648, 0.3346, 0.0013], ["Si", 0.3367, 0.6725, 0.0004], ["Si", 0.3305, 0.1747, 0.9978], ["Si", 0.4954, 0.5022, 0.0013], ["Si", 0.6685, 0.8352, 0.9992], ["Si", 0.5037, 0.0079, 0.999], ["Si", 0.6682, 0.3395, 0.0007], ["Si", 0.8264, 0.6654, 0.0016], ["Si", 0.8343, 0.1667, 0.0003], ["C", 0.1697, 0.6718, 0.0145], ["C", 0.3337, 0.0053, 0.0126], ["C", 0.1635, 0.1659, 0.0144], ["C", 0.3309, 0.5029, 0.0153], ["C", 0.504, 0.8399, 0.0135], ["C", 0.499, 0.336, 0.0142], ["C", 0.6635, 0.6684, 0.0152], ["C", 0.8339, 0.0007, 0.0143], ["C", 0.6691, 0.1713, 0.0144], ["C", 0.8377, 0.5042, 0.0137], ["C", 0.9982, 0.8323, 0.0142], ["C", 0.9983, 0.3369, 0.0136], ["Si", 0.1669, 0.6673, 0.0574], ["Si", 0.3335, 0.0011, 0.0567], ["Si", 0.1661, 0.1661, 0.0574], ["Si", 0.3329, 0.5006, 0.0579], ["Si", 0.501, 0.8348, 0.0571], ["Si", 0.4994, 0.3332, 0.0573], ["Si", 0.666, 0.6671, 0.0579], ["Si", 0.8335, 0.0002, 0.0575], ["Si", 0.6671, 0.1673, 0.0575], ["Si", 0.8347, 0.5007, 0.0572], ["Si", 0.9998, 0.8332, 0.0576], ["Si", 0.9993, 0.3343, 0.0571], ["C", 0.1667, 0.5, 0.0718], ["C", 0.3333, 0.8333, 0.0718], ["C", 0.1667, 1.0, 0.0718], ["C", 0.3333, 0.3333, 0.0718], ["C", 0.5, 0.6667, 0.0718], ["C", 0.5, 0.1667, 0.0718], ["C", 0.6667, 0.5, 0.0718], ["C", 0.8333, 0.8333, 0.0718], ["C", 0.6667, 1.0, 0.0718], ["C", 0.8333, 0.3333, 0.0718], ["C", 0.0, 0.6667, 0.0718], ["C", 0.0, 0.1667, 0.0718], ["Si", 0.1667, 0.5, 0.1151], ["Si", 0.3333, 0.8333, 0.1151], ["Si", 0.1667, 1.0, 0.1151], ["Si", 0.3333, 0.3333, 0.1151], ["Si", 0.5, 0.6667, 0.1151], ["Si", 0.5, 0.1667, 0.1151], ["Si", 0.6667, 0.5, 0.1151], ["Si", 0.8333, 0.8333, 0.1151], ["Si", 0.6667, 1.0, 0.1151], ["Si", 0.8333, 0.3333, 0.1151], ["Si", 0.0, 0.6667, 0.1151], ["Si", 0.0, 0.1667, 0.1151], ["C", 0.1667, 0.6667, 0.1295], ["C", 0.3333, 0.0, 0.1295], ["C", 0.1667, 0.1667, 0.1295], ["C", 0.3333, 0.5, 0.1295], ["C", 0.5, 0.8333, 0.1295], ["C", 0.5, 0.3333, 0.1295], ["C", 0.6667, 0.6667, 0.1295], ["C", 0.8333, 0.0, 0.1295], ["C", 0.6667, 0.1667, 0.1295], ["C", 0.8333, 0.5, 0.1295], ["C", 0.0, 0.8333, 0.1295], ["C", 0.0, 0.3333, 0.1295], ["Si", 0.1667, 0.6667, 0.1727], ["Si", 0.3333, 0.0, 0.1727], ["Si", 0.1667, 0.1667, 0.1727], ["Si", 0.3333, 0.5, 0.1727], ["Si", 0.5, 0.8333, 0.1727], ["Si", 0.5, 0.3333, 0.1727], ["Si", 0.6667, 0.6667, 0.1727], ["Si", 0.8333, 0.0, 0.1727], ["Si", 0.6667, 0.1667, 0.1727], ["Si", 0.8333, 0.5, 0.1727], ["Si", 0.0, 0.8333, 0.1727], ["Si", 0.0, 0.3333, 0.1727], ["C", 1.0, 0.5, 0.187], ["C", 0.1667, 0.8333, 0.187], ["C", 0.0, 0.0, 0.187], ["C", 0.1667, 0.3333, 0.187], ["C", 0.3333, 0.6667, 0.187], ["C", 0.3333, 0.1667, 0.187], ["C", 0.5, 0.5, 0.187], ["C", 0.6667, 0.8333, 0.187], ["C", 0.5, 1.0, 0.187], ["C", 0.6667, 0.3333, 0.187], ["C", 0.8333, 0.6667, 0.187], ["C", 0.8333, 0.1667, 0.187], ["Si", 1.0, 0.5, 0.2302], ["Si", 0.1667, 0.8333, 0.2302], ["Si", 0.0, 0.0, 0.2302], ["Si", 0.1667, 0.3333, 0.2302], ["Si", 0.3333, 0.6667, 0.2302], ["Si", 0.3333, 0.1667, 0.2302], ["Si", 0.5, 0.5, 0.2302], ["Si", 0.6667, 0.8333, 0.2302], ["Si", 0.5, 1.0, 0.2302], ["Si", 0.6667, 0.3333, 0.2302], ["Si", 0.8333, 0.6667, 0.2302], ["Si", 0.8333, 0.1667, 0.2302], ["C", 0.1667, 0.6667, 0.2447], ["C", 0.3333, 0.0, 0.2447], ["C", 0.1667, 0.1667, 0.2447], ["C", 0.3333, 0.5, 0.2447], ["C", 0.5, 0.8333, 0.2447], ["C", 0.5, 0.3333, 0.2447], ["C", 0.6667, 0.6667, 0.2447], ["C", 0.8333, 0.0, 0.2447], ["C", 0.6667, 0.1667, 0.2447], ["C", 0.8333, 0.5, 0.2447], ["C", 0.0, 0.8333, 0.2447], ["C", 0.0, 0.3333, 0.2447], ["H", 0.1667, 0.6667, 0.2691], ["H", 0.3333, 0.0, 0.2691], ["H", 0.1667, 0.1667, 0.2691], ["H", 0.3333, 0.5, 0.2691], ["H", 0.5, 0.8333, 0.2691], ["H", 0.5, 0.3333, 0.2691], ["H", 0.6667, 0.6667, 0.2691], ["H", 0.8333, 0.0, 0.2691], ["H", 0.6667, 0.1667, 0.2691], ["H", 0.8333, 0.5, 0.2691], ["H", 0.0, 0.8333, 0.2691], ["H", 0.0, 0.3333, 0.2691], ["O", 0.9828, 0.9739, 0.962], ["O", 0.575, 0.8983, 0.8392], ["Hf", 0.7698, 0.3402, 0.815], ["O", 0.0125, 0.1568, 0.7179], ["O", 0.3424, 0.5254, 0.7198], ["O", 0.0597, 0.6779, 0.9078], ["Hf", 0.9706, 0.7385, 0.8081], ["O", 0.2658, 0.1569, 0.8995], ["Hf", 0.2355, 0.3042, 0.9261], ["O", 0.5054, 0.5151, 0.6645], ["O", 0.3595, 0.6837, 0.6643], ["O", 0.4072, 0.3028, 0.8365], ["O", 0.8646, 0.862, 0.8182], ["Hf", 0.5475, 0.9549, 0.7514], ["O", 0.9515, 0.8982, 0.9064], ["O", 0.7648, 0.5921, 0.7946], ["O", 0.9487, 0.8046, 0.7628], ["O", 0.1713, 0.9367, 0.8007], ["O", 0.6104, 0.5668, 0.7344], ["O", 0.2355, 0.4819, 0.9101], ["O", 0.3439, 0.684, 0.9634], ["O", 0.536, 0.159, 0.9046], ["O", 0.0376, 0.5322, 0.9604], ["Hf", 0.5821, 0.4927, 0.8233], ["Hf", 0.2216, 0.5743, 0.7436], ["O", 0.1864, 0.7186, 0.7213], ["O", 0.1432, 0.0037, 0.7199], ["O", 0.6782, 0.7939, 0.9047], ["O", 0.8235, 0.1468, 0.9621], ["O", 0.6679, 0.8822, 0.7812], ["Hf", 0.911, 0.2299, 0.8779], ["O", 0.5211, 0.5798, 0.789], ["O", 0.8179, 0.2123, 0.7889], ["Hf", 0.6179, 0.6118, 0.9298], ["O", 0.4253, 0.0706, 0.852], ["O", 0.5172, 0.0336, 0.9617], ["O", 0.6311, 0.3048, 0.7268], ["O", 0.997, 0.0134, 0.6662], ["O", 0.1849, 0.8409, 0.6641], ["Ca", 0.8474, 0.3621, 0.6937], ["O", 0.0076, 0.5162, 0.6643], ["O", 0.8387, 0.349, 0.9064], ["O", 0.3027, 0.5935, 0.8337], ["O", 0.7192, 0.0653, 0.905], ["Hf", 0.1133, 0.0235, 0.7633], ["Hf", 0.9517, 0.242, 0.7531], ["Hf", 0.4493, 0.2595, 0.8795], ["Hf", 0.4773, 0.728, 0.8111], ["O", 0.615, 0.6587, 0.8478], ["O", 0.6708, 0.8387, 0.6654], ["O", 0.4764, 0.4311, 0.9056], ["O", 0.4891, 0.0324, 0.7864], ["O", 0.6522, 0.3168, 0.6636], ["Ca", 0.0031, 0.7692, 0.7004], ["O", 0.1638, 0.3318, 0.9648], ["O", 0.3187, 0.195, 0.7727], ["O", 0.8052, 0.6603, 0.9633], ["O", 0.174, 0.3229, 0.6639], ["Hf", 0.8107, 0.8073, 0.8672], ["O", 0.8523, 0.0121, 0.8624], ["O", 0.9802, 0.0908, 0.7794], ["O", 0.9378, 0.7131, 0.8533], ["O", 0.0171, 0.2411, 0.8349], ["O", 0.6824, 0.8322, 0.9615], ["Hf", 0.889, 0.5306, 0.8817], ["O", 0.7036, 0.4251, 0.8515], ["Hf", 0.9744, 0.7698, 0.9353], ["O", 1.0, 0.4455, 0.8606], ["O", 0.1571, 0.8345, 0.9617], ["Hf", 0.3863, 0.1106, 0.8085], ["Hf", 0.5114, 0.3599, 0.75], ["O", 0.3811, 0.2747, 0.7138], ["Hf", 0.8191, 0.0047, 0.6946], ["O", 0.4891, 0.5093, 0.9644], ["Ca", 0.3288, 0.0165, 0.9323], ["Hf", 0.529, 0.9806, 0.8764], ["Hf", 0.8329, 0.046, 0.817], ["Hf", 0.1825, 0.1811, 0.6916], ["O", 0.8232, 0.1581, 0.6651], ["O", 0.973, 0.5312, 0.8069], ["O", 0.6759, 0.3463, 0.9634], ["Hf", 0.2182, 0.6385, 0.9278], ["O", 0.1405, 0.4092, 0.7776], ["O", 0.4984, 0.8114, 0.716], ["O", 0.3252, 0.1555, 0.6622], ["O", 0.4902, 0.0135, 0.6635], ["O", 0.5867, 0.3155, 0.7941], ["Hf", 0.1109, 0.4499, 0.8212], ["Hf", 0.7297, 0.736, 0.7644], ["O", 0.7604, 0.8276, 0.7216], ["O", 0.8332, 0.6718, 0.666], ["Hf", 0.836, 0.9843, 0.9301], ["O", 0.372, 0.7389, 0.7735], ["O", 0.0066, 0.4247, 0.732], ["Hf", 0.3392, 0.8298, 0.6905], ["O", 0.7431, 0.1841, 0.8454], ["O", 0.7493, 0.0933, 0.7299], ["O", 0.3712, 0.8354, 0.9026], ["Hf", 0.5356, 0.6502, 0.6983], ["O", 0.0153, 0.186, 0.9117], ["Hf", 0.6922, 0.2054, 0.9372], ["O", 0.3197, 0.1875, 0.9608], ["O", 0.7852, 0.614, 0.9066], ["O", 0.4344, 0.0121, 0.7207], ["Hf", 0.4922, 0.1826, 0.692]]}, "structure_after_r2scan": {"lattice_angstrom": [[9.228, 5.328, 0.0], [-9.228, 5.328, 0.0], [0.0, 0.0, 43.742]], "sites_fractional": [["Si", 0.0005, 0.5017, 0.6285], ["Si", 0.1701, 0.8314, 0.6266], ["Si", 0.0007, 0.9979, 0.6262], ["Si", 0.1678, 0.3313, 0.6269], ["Si", 0.3364, 0.665, 0.6265], ["Si", 0.3326, 0.1627, 0.6237], ["Si", 0.5013, 0.5, 0.627], ["Si", 0.6658, 0.8297, 0.6263], ["Si", 0.5004, 0.0001, 0.6252], ["Si", 0.667, 0.3313, 0.626], ["Si", 0.832, 0.665, 0.6288], ["Si", 0.8334, 0.1629, 0.6266], ["C", 0.1689, 0.665, 0.6126], ["C", 0.3338, 0.9977, 0.6109], ["C", 0.1661, 0.1642, 0.6116], ["C", 0.3338, 0.4982, 0.6125], ["C", 0.5015, 0.8334, 0.6122], ["C", 0.5002, 0.3324, 0.6124], ["C", 0.6668, 0.6654, 0.6123], ["C", 0.8334, 0.9968, 0.6124], ["C", 0.6682, 0.1653, 0.612], ["C", 0.8327, 0.4992, 0.6129], ["C", 0.0018, 0.8317, 0.6133], ["C", 0.0003, 0.3324, 0.6135], ["Si", 0.1668, 0.666, 0.5694], ["Si", 0.333, 0.999, 0.5683], ["Si", 0.1661, 0.166, 0.5686], ["Si", 0.3332, 0.4997, 0.5692], ["Si", 0.5002, 0.8333, 0.5689], ["Si", 0.5004, 0.3339, 0.5689], ["Si", 0.6668, 0.6663, 0.5693], ["Si", 0.8332, 0.9991, 0.569], ["Si", 0.6672, 0.1666, 0.5688], ["Si", 0.8332, 0.5, 0.5696], ["Si", 0.0002, 0.8328, 0.5696], ["Si", 1.0, 0.3335, 0.5697], ["C", 0.1667, 0.5, 0.5547], ["C", 0.3333, 0.8333, 0.5547], ["C", 0.1667, 1.0, 0.5547], ["C", 0.3333, 0.3333, 0.5547], ["C", 0.5, 0.6667, 0.5547], ["C", 0.5, 0.1667, 0.5547], ["C", 0.6667, 0.5, 0.5547], ["C", 0.8333, 0.8333, 0.5547], ["C", 0.6667, 1.0, 0.5547], ["C", 0.8333, 0.3333, 0.5547], ["C", 0.0, 0.6667, 0.5547], ["C", 0.0, 0.1667, 0.5547], ["Si", 0.1667, 0.5, 0.5114], ["Si", 0.3333, 0.8333, 0.5114], ["Si", 0.1667, 1.0, 0.5114], ["Si", 0.3333, 0.3333, 0.5114], ["Si", 0.5, 0.6667, 0.5114], ["Si", 0.5, 0.1667, 0.5114], ["Si", 0.6667, 0.5, 0.5114], ["Si", 0.8333, 0.8333, 0.5114], ["Si", 0.6667, 1.0, 0.5114], ["Si", 0.8333, 0.3333, 0.5114], ["Si", 0.0, 0.6667, 0.5114], ["Si", 0.0, 0.1667, 0.5114], ["C", 0.1667, 0.6667, 0.497], ["C", 0.3333, 0.0, 0.497], ["C", 0.1667, 0.1667, 0.497], ["C", 0.3333, 0.5, 0.497], ["C", 0.5, 0.8333, 0.497], ["C", 0.5, 0.3333, 0.497], ["C", 0.6667, 0.6667, 0.497], ["C", 0.8333, 0.0, 0.497], ["C", 0.6667, 0.1667, 0.497], ["C", 0.8333, 0.5, 0.497], ["C", 0.0, 0.8333, 0.497], ["C", 0.0, 0.3333, 0.497], ["Si", 0.1667, 0.6667, 0.4538], ["Si", 0.3333, 0.0, 0.4538], ["Si", 0.1667, 0.1667, 0.4538], ["Si", 0.3333, 0.5, 0.4538], ["Si", 0.5, 0.8333, 0.4538], ["Si", 0.5, 0.3333, 0.4538], ["Si", 0.6667, 0.6667, 0.4538], ["Si", 0.8333, 0.0, 0.4538], ["Si", 0.6667, 0.1667, 0.4538], ["Si", 0.8333, 0.5, 0.4538], ["Si", 0.0, 0.8333, 0.4538], ["Si", 0.0, 0.3333, 0.4538], ["C", 1.0, 0.5, 0.4395], ["C", 0.1667, 0.8333, 0.4395], ["C", 0.0, 0.0, 0.4395], ["C", 0.1667, 0.3333, 0.4395], ["C", 0.3333, 0.6667, 0.4395], ["C", 0.3333, 0.1667, 0.4395], ["C", 0.5, 0.5, 0.4395], ["C", 0.6667, 0.8333, 0.4395], ["C", 0.5, 1.0, 0.4395], ["C", 0.6667, 0.3333, 0.4395], ["C", 0.8333, 0.6667, 0.4395], ["C", 0.8333, 0.1667, 0.4395], ["Si", 1.0, 0.5, 0.3963], ["Si", 0.1667, 0.8333, 0.3963], ["Si", 0.0, 0.0, 0.3963], ["Si", 0.1667, 0.3333, 0.3963], ["Si", 0.3333, 0.6667, 0.3963], ["Si", 0.3333, 0.1667, 0.3963], ["Si", 0.5, 0.5, 0.3963], ["Si", 0.6667, 0.8333, 0.3963], ["Si", 0.5, 1.0, 0.3963], ["Si", 0.6667, 0.3333, 0.3963], ["Si", 0.8333, 0.6667, 0.3963], ["Si", 0.8333, 0.1667, 0.3963], ["C", 0.1667, 0.6667, 0.3818], ["C", 0.3333, 0.0, 0.3818], ["C", 0.1667, 0.1667, 0.3818], ["C", 0.3333, 0.5, 0.3818], ["C", 0.5, 0.8333, 0.3818], ["C", 0.5, 0.3333, 0.3818], ["C", 0.6667, 0.6667, 0.3818], ["C", 0.8333, 0.0, 0.3818], ["C", 0.6667, 0.1667, 0.3818], ["C", 0.8333, 0.5, 0.3818], ["C", 0.0, 0.8333, 0.3818], ["C", 0.0, 0.3333, 0.3818], ["H", 0.1667, 0.6667, 0.3574], ["H", 0.3333, 0.0, 0.3574], ["H", 0.1667, 0.1667, 0.3574], ["H", 0.3333, 0.5, 0.3574], ["H", 0.5, 0.8333, 0.3574], ["H", 0.5, 0.3333, 0.3574], ["H", 0.6667, 0.6667, 0.3574], ["H", 0.8333, 0.0, 0.3574], ["H", 0.6667, 0.1667, 0.3574], ["H", 0.8333, 0.5, 0.3574], ["H", 0.0, 0.8333, 0.3574], ["H", 0.0, 0.3333, 0.3574], ["Si", 0.9975, 0.5045, 0.9994], ["Si", 0.1639, 0.8333, 0.0007], ["Si", 0.9992, 0.0019, 0.0008], ["Si", 0.1642, 0.3339, 0.0003], ["Si", 0.3314, 0.6679, 0.999], ["Si", 0.3294, 0.171, 0.9986], ["Si", 0.4963, 0.5013, 0.0005], ["Si", 0.6692, 0.8365, 0.9998], ["Si", 0.5028, 0.0039, 0.999], ["Si", 0.6661, 0.3344, 0.9994], ["Si", 0.8255, 0.6642, 0.0016], ["Si", 0.834, 0.1651, 0.0002], ["C", 0.1662, 0.6682, 0.0142], ["C", 0.3328, 0.0027, 0.0126], ["C", 0.1652, 0.1679, 0.0148], ["C", 0.3308, 0.5018, 0.0142], ["C", 0.4997, 0.835, 0.0129], ["C", 0.4988, 0.3341, 0.0134], ["C", 0.6628, 0.6675, 0.0149], ["C", 0.8335, 0.0011, 0.0153], ["C", 0.6677, 0.1686, 0.0141], ["C", 0.8303, 0.5002, 0.0146], ["C", 0.9965, 0.8321, 0.0142], ["C", 0.998, 0.3362, 0.0133], ["Si", 0.1667, 0.6667, 0.0574], ["Si", 0.3334, 0.0007, 0.0568], ["Si", 0.1666, 0.1668, 0.0576], ["Si", 0.3329, 0.5005, 0.0574], ["Si", 0.5, 0.8336, 0.0569], ["Si", 0.4997, 0.3331, 0.0571], ["Si", 0.6659, 0.6668, 0.0578], ["Si", 0.8333, 0.0002, 0.0578], ["Si", 0.6669, 0.167, 0.0573], ["Si", 0.8326, 0.4996, 0.0576], ["Si", 0.9992, 0.8329, 0.0576], ["Si", 0.9995, 0.3339, 0.0571], ["C", 0.1667, 0.5, 0.0718], ["C", 0.3333, 0.8333, 0.0718], ["C", 0.1667, 1.0, 0.0718], ["C", 0.3333, 0.3333, 0.0718], ["C", 0.5, 0.6667, 0.0718], ["C", 0.5, 0.1667, 0.0718], ["C", 0.6667, 0.5, 0.0718], ["C", 0.8333, 0.8333, 0.0718], ["C", 0.6667, 1.0, 0.0718], ["C", 0.8333, 0.3333, 0.0718], ["C", 0.0, 0.6667, 0.0718], ["C", 0.0, 0.1667, 0.0718], ["Si", 0.1667, 0.5, 0.1151], ["Si", 0.3333, 0.8333, 0.1151], ["Si", 0.1667, 1.0, 0.1151], ["Si", 0.3333, 0.3333, 0.1151], ["Si", 0.5, 0.6667, 0.1151], ["Si", 0.5, 0.1667, 0.1151], ["Si", 0.6667, 0.5, 0.1151], ["Si", 0.8333, 0.8333, 0.1151], ["Si", 0.6667, 1.0, 0.1151], ["Si", 0.8333, 0.3333, 0.1151], ["Si", 0.0, 0.6667, 0.1151], ["Si", 0.0, 0.1667, 0.1151], ["C", 0.1667, 0.6667, 0.1295], ["C", 0.3333, 0.0, 0.1295], ["C", 0.1667, 0.1667, 0.1295], ["C", 0.3333, 0.5, 0.1295], ["C", 0.5, 0.8333, 0.1295], ["C", 0.5, 0.3333, 0.1295], ["C", 0.6667, 0.6667, 0.1295], ["C", 0.8333, 0.0, 0.1295], ["C", 0.6667, 0.1667, 0.1295], ["C", 0.8333, 0.5, 0.1295], ["C", 0.0, 0.8333, 0.1295], ["C", 0.0, 0.3333, 0.1295], ["Si", 0.1667, 0.6667, 0.1727], ["Si", 0.3333, 0.0, 0.1727], ["Si", 0.1667, 0.1667, 0.1727], ["Si", 0.3333, 0.5, 0.1727], ["Si", 0.5, 0.8333, 0.1727], ["Si", 0.5, 0.3333, 0.1727], ["Si", 0.6667, 0.6667, 0.1727], ["Si", 0.8333, 0.0, 0.1727], ["Si", 0.6667, 0.1667, 0.1727], ["Si", 0.8333, 0.5, 0.1727], ["Si", 0.0, 0.8333, 0.1727], ["Si", 0.0, 0.3333, 0.1727], ["C", 1.0, 0.5, 0.187], ["C", 0.1667, 0.8333, 0.187], ["C", 0.0, 0.0, 0.187], ["C", 0.1667, 0.3333, 0.187], ["C", 0.3333, 0.6667, 0.187], ["C", 0.3333, 0.1667, 0.187], ["C", 0.5, 0.5, 0.187], ["C", 0.6667, 0.8333, 0.187], ["C", 0.5, 1.0, 0.187], ["C", 0.6667, 0.3333, 0.187], ["C", 0.8333, 0.6667, 0.187], ["C", 0.8333, 0.1667, 0.187], ["Si", 1.0, 0.5, 0.2302], ["Si", 0.1667, 0.8333, 0.2302], ["Si", 0.0, 0.0, 0.2302], ["Si", 0.1667, 0.3333, 0.2302], ["Si", 0.3333, 0.6667, 0.2302], ["Si", 0.3333, 0.1667, 0.2302], ["Si", 0.5, 0.5, 0.2302], ["Si", 0.6667, 0.8333, 0.2302], ["Si", 0.5, 1.0, 0.2302], ["Si", 0.6667, 0.3333, 0.2302], ["Si", 0.8333, 0.6667, 0.2302], ["Si", 0.8333, 0.1667, 0.2302], ["C", 0.1667, 0.6667, 0.2447], ["C", 0.3333, 0.0, 0.2447], ["C", 0.1667, 0.1667, 0.2447], ["C", 0.3333, 0.5, 0.2447], ["C", 0.5, 0.8333, 0.2447], ["C", 0.5, 0.3333, 0.2447], ["C", 0.6667, 0.6667, 0.2447], ["C", 0.8333, 0.0, 0.2447], ["C", 0.6667, 0.1667, 0.2447], ["C", 0.8333, 0.5, 0.2447], ["C", 0.0, 0.8333, 0.2447], ["C", 0.0, 0.3333, 0.2447], ["H", 0.1667, 0.6667, 0.2691], ["H", 0.3333, 0.0, 0.2691], ["H", 0.1667, 0.1667, 0.2691], ["H", 0.3333, 0.5, 0.2691], ["H", 0.5, 0.8333, 0.2691], ["H", 0.5, 0.3333, 0.2691], ["H", 0.6667, 0.6667, 0.2691], ["H", 0.8333, 0.0, 0.2691], ["H", 0.6667, 0.1667, 0.2691], ["H", 0.8333, 0.5, 0.2691], ["H", 0.0, 0.8333, 0.2691], ["H", 0.0, 0.3333, 0.2691], ["O", 0.997, 0.0018, 0.9636], ["O", 0.5883, 0.8609, 0.8357], ["Hf", 0.7658, 0.2941, 0.812], ["O", 0.0164, 0.146, 0.7167], ["O", 0.3382, 0.5077, 0.7189], ["O", 0.0898, 0.6278, 0.9048], ["Hf", 0.9675, 0.6973, 0.805], ["O", 0.2627, 0.1184, 0.899], ["Hf", 0.2298, 0.263, 0.9282], ["O", 0.5054, 0.5078, 0.6643], ["O", 0.3595, 0.6776, 0.6642], ["O", 0.4124, 0.2704, 0.8353], ["O", 0.8486, 0.8097, 0.811], ["Hf", 0.5703, 0.9599, 0.7489], ["O", 0.9602, 0.8453, 0.9114], ["O", 0.7651, 0.5457, 0.7917], ["O", 0.9515, 0.7663, 0.7591], ["O", 0.1655, 0.8996, 0.7991], ["O", 0.6056, 0.5454, 0.7342], ["O", 0.2814, 0.4516, 0.9077], ["O", 0.3245, 0.669, 0.9613], ["O", 0.5352, 0.1168, 0.9027], ["O", 0.9938, 0.5281, 0.9624], ["Hf", 0.5925, 0.4615, 0.8241], ["Hf", 0.2055, 0.5431, 0.7425], ["O", 0.1831, 0.6963, 0.7204], ["O", 0.1396, 0.985, 0.7176], ["O", 0.6915, 0.7418, 0.9079], ["O", 0.8281, 0.1495, 0.9624], ["O", 0.6505, 0.8449, 0.7771], ["Hf", 0.9148, 0.1859, 0.8764], ["O", 0.5342, 0.5592, 0.7908], ["O", 0.7866, 0.1479, 0.7851], ["Hf", 0.6324, 0.5543, 0.9291], ["O", 0.4308, 0.0343, 0.8492], ["O", 0.5169, 0.0228, 0.9615], ["O", 0.6323, 0.2869, 0.727], ["O", 0.0018, 0.0093, 0.6649], ["O", 0.1883, 0.8334, 0.6642], ["Ca", 0.8471, 0.3383, 0.6937], ["O", 0.9988, 0.5105, 0.6651], ["O", 0.8402, 0.3101, 0.9027], ["O", 0.3191, 0.5363, 0.8334], ["O", 0.7292, 0.031, 0.9041], ["Hf", 0.1107, 0.9885, 0.7614], ["Hf", 0.9496, 0.2111, 0.7532], ["Hf", 0.4429, 0.2124, 0.878], ["Hf", 0.464, 0.6922, 0.8073], ["O", 0.6463, 0.6096, 0.8539], ["O", 0.6672, 0.8304, 0.6648], ["O", 0.5003, 0.3801, 0.9054], ["O", 0.4744, 0.9847, 0.7854], ["O", 0.6542, 0.3107, 0.6638], ["Ca", 0.0005, 0.7397, 0.6991], ["O", 0.1651, 0.3295, 0.9634], ["O", 0.3156, 0.1621, 0.7716], ["O", 0.8102, 0.6523, 0.9631], ["O", 0.1747, 0.3158, 0.6639], ["Hf", 0.8314, 0.7681, 0.8716], ["O", 0.8616, 0.9644, 0.8606], ["O", 0.9662, 0.0431, 0.7758], ["O", 0.9546, 0.6834, 0.851], ["O", 0.0037, 0.194, 0.8299], ["O", 0.6902, 0.8436, 0.9629], ["Hf", 0.9084, 0.4915, 0.877], ["O", 0.7202, 0.3869, 0.8484], ["Hf", 0.9844, 0.6843, 0.9372], ["O", 0.0249, 0.4025, 0.861], ["O", 0.1523, 0.8291, 0.9625], ["Hf", 0.3791, 0.0724, 0.8068], ["Hf", 0.512, 0.338, 0.7508], ["O", 0.3825, 0.2602, 0.7144], ["Hf", 0.8257, 0.9875, 0.6921], ["O", 0.4964, 0.5049, 0.9632], ["Ca", 0.3265, 0.9976, 0.9341], ["Hf", 0.555, 0.9631, 0.8723], ["Hf", 0.8197, 0.9913, 0.8153], ["Hf", 0.1874, 0.1755, 0.6913], ["O", 0.8255, 0.1462, 0.6643], ["O", 0.9719, 0.4799, 0.8071], ["O", 0.6728, 0.3321, 0.9613], ["Hf", 0.2713, 0.6212, 0.9187], ["O", 0.1364, 0.3626, 0.7755], ["O", 0.4942, 0.7951, 0.7185], ["O", 0.3282, 0.1511, 0.6618], ["O", 0.4893, 0.0046, 0.6633], ["O", 0.5832, 0.2741, 0.7929], ["Hf", 0.1214, 0.4081, 0.8199], ["Hf", 0.7361, 0.7142, 0.7636], ["O", 0.7596, 0.8117, 0.7209], ["O", 0.8309, 0.6729, 0.6653], ["Hf", 0.8457, 0.9466, 0.9317], ["O", 0.3181, 0.6724, 0.7778], ["O", 0.9897, 0.3979, 0.7346], ["Hf", 0.3395, 0.8188, 0.6913], ["O", 0.7421, 0.1412, 0.8446], ["O", 0.7558, 0.0848, 0.7252], ["O", 0.4052, 0.7982, 0.8959], ["Hf", 0.535, 0.6362, 0.6991], ["O", 0.0224, 0.1549, 0.9102], ["Hf", 0.6958, 0.1859, 0.9363], ["O", 0.3188, 0.1759, 0.961], ["O", 0.8082, 0.56, 0.9064], ["O", 0.4387, 0.0017, 0.7203], ["Hf", 0.4935, 0.1724, 0.6912]]}, "definitions": "The barrier for holes is the channel's valence edge less the insulator's, and that for electrons is the insulator's conduction edge less the channel's. By our own rule, the glass's valence edge passes over one filled level for every 20 anions, which in oxides usually puts it 0.2 to 0.7 eV under the highest, and with nitrogen can put it further. Its conduction edge passes over up to as many empty levels that are spread over fewer than ten atoms.", "run_times": ["r²SCAN and HSE06 on the channel's crystal (8 atoms): 8 s on 16 vCPUs (Intel Xeon).", "melt, quench and vibrations of the glass with PET-MAD, 6 runs (99 atoms): 1,165 to 2,119 s each on 4 vCPUs (AMD EPYC, Intel Xeon).", "r²SCAN relaxation of the glass in the DFT code, 6 runs (99 atoms): 106 to 568 s each on 16 vCPUs (AMD EPYC, Intel Xeon).", "levels of the glass in the DFT code, once with HSE06 and twice with dielectric-dependent PBE0, 6 runs (99 atoms): 459 to 1,024 s each on 16 vCPUs (AMD EPYC, Intel Xeon).", "melt and quench of the insulator on the channel with PET-MAD, 10 runs (273 atoms): 563 to 1,640 s each on 16 vCPUs (AMD EPYC, Intel Xeon).", "r²SCAN relaxation of the stack in the DFT code, 10 runs (369 atoms): 246 to 694 s each on 16 vCPUs (AMD EPYC, Intel Xeon)."]}